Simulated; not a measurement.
{"formula": "ThRu4P12", "space_group": "Im-3", "property": "infrared spectrum", "method": {"name": "r²SCAN, from the harmonic vibrations at Γ and the Born charges", "program": "dft", "known_error": "In our tests of r²SCAN on 200 measured infrared and Raman lines of 41 crystals, half of the frequencies were within 1.6% and nine in ten within 7%, soft ones worst, but no intensity was compared with a measurement."}, "notes": ["By symmetry, the optical modes are 2Ag + 2Eg + 4Tg, seen in Raman spectra alone; 8Tu, seen in infrared spectra alone; and 2Au + 2Eu, seen in neither.", "Only a few kinds of bond are examined in naming a mode's motion, so it may also stretch others.", "The lines are at their harmonic, transverse frequencies. Stability away from Γ wasn't calculated. Intensities are areas, averaged over directions and for a mole of the formula as it's written. A relative one has the largest as 100, and is null where symmetry forbids the line. Only the main shares of the kinetic energy are given.", "The values leave out spin–orbit coupling."], "caution": "Some of these results are doubtful; see the notes after them.", "values": {"infrared_active_lines": 8, "strongest_line_cm-1": null}, "structure": {"cell": {"a": 8.074}, "sites": [["Th", "2a", 0, 0, 0], ["Ru", "8c", 0.25, 0.25, 0.25], ["P", "24g", 0, 0.144, 0.3557]], "relaxed_in": "r²SCAN", "starting_structure": "a calculated one from the Materials Project"}, "ground_state": {"method": "r²SCAN", "program": "dft", "energy_above_hull_meV_per_atom": 0, "magnetic_order": "none"}, "notes_on_the_results": {"notes": ["In r²SCAN the gap is only 0.22 eV, under the 0.3 eV that we ask of an infrared spectrum. So the spectrum's numbers are only as calculated, and none but the number of lines counts as a value.", "The second strongest line, at 346 cm⁻¹, is 99% as strong as the strongest, so a small error could make them change places.", "The Born charges, as means over directions and each element's atoms, are 6.51 for Th, −7.22 for Ru and 1.87 for P. A line's dipole needn't follow from the mean Born charges, since their principal values run from 1.29 to 2.31 for P. A flat surface's strongest phonon polariton, at which the permittivity is −1, lies at 373 cm⁻¹, and most of its motion is that of lines of higher frequency than the one at 293 cm⁻¹.", "The remaining notes are on the crystal's structure and ground state.", "In r²SCAN, a gap as narrow as this crystal's is often half the real one, or less."]}, "run_times": {"this_property": ["r²SCAN DFPT Γ-point phonons, permittivity and Born charges with their ground state (17 atoms, 6×6×6 k-mesh, further k-points of its own for the field's response): 79 s on 16 vCPUs (AMD EPYC)."]}}